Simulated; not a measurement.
{"formula": "Cs2AgInCl6", "space_group": "Fm-3m", "property": "Seebeck coefficient against doping and temperature", "of": {"carriers": "electrons"}, "method": {"name": "Boltzmann equation at a constant relaxation time, on r²SCAN's bands with spin–orbit coupling and without rVV10", "program": "The DFT code and BoltzTraP2 26.3.1", "known_error": "In our only tests with gaps over 1 eV in r²SCAN, on three oxides and TiCoSb, whose gaps reach 2.2 eV, it fell short of all 14 measured coefficients, typically by a third."}, "notes": ["BoltzTraP2 interpolated the bands from 100 k-points that symmetry leaves distinct, and misses further points near the edges by about 2 meV.", "Each mass is that of one parabolic band with as many electrons and the same conductivity or Seebeck coefficient.", "While one sign of carrier conducts, the coefficient depends on how the relaxation time changes with energy, and not on its length. The second set of values has scattering in proportion to the density of states, which in doped crystals missed measurements by more, nearly always falling short, and sometimes had the wrong sign.", "The highest power factor is sought among the dopings of 10¹⁷ to 10²¹ per cm³ that give the coefficient the carriers' own sign, and leave the Fermi level within 0.5 eV of the gap.", "Doping only moves the Fermi level in the static crystal's bands, which is crude at 10²¹ per cm³. Phonon drag and polarons are left out, and whether the crystal can be so doped or so heated isn't calculated.", "The remaining notes are on the crystal's structure and ground state.", "r²SCAN+rVV10 puts Cu's and Ag's filled d levels too high, so such a compound's gap is typically 1 to 2 eV too narrow, and can close."], "caution": "Some of these results are doubtful; see the notes after them.", "values": {"net_doping_per_cm3": [1e+18, 1e+19, 1e+20, 1e+21], "seebeck_coefficient_microvolt_per_K": {"300 K": [-339, -156, -43, null], "600 K": [-429, -236, -82, null], "900 K": [-482, -287, -117, null]}, "seebeck_coefficient_with_scattering_by_density_of_states_microvolt_per_K": {"300 K": [-291, -118, -25, null], "600 K": [-380, -192, -52, null], "900 K": [-432, -239, -79, null]}, "conductivity_over_relaxation_time_1e18_per_ohm_m_s": {"300 K": [0.092, 0.92, 8.6, null], "600 K": [0.09, 0.9, 8.5, null], "900 K": [0.088, 0.87, 8.3, null]}, "undoped_seebeck_coefficient_microvolt_per_K": {"900 K": -400}, "undoped_seebeck_coefficient_with_scattering_by_density_of_states_microvolt_per_K": {"900 K": -838}, "undoped_conductivity_over_relaxation_time_1e18_per_ohm_m_s": {"900 K": 0.00081}, "undoped_carriers_of_each_sign_per_cm3": {"900 K": 7000000000000000.0}, "fermi_level_above_the_conduction_band_bottom_eV": {"300 K": [-0.03, 0.04, 0.25, null], "600 K": [-0.13, 0.01, 0.24, null], "900 K": [-0.24, -0.05, 0.23, null]}, "conductivity_mass_in_electron_masses": {"300 K": [0.3, 0.31, 0.33, null], "600 K": [0.31, 0.31, 0.33, null], "900 K": [0.32, 0.32, 0.34, null]}, "seebeck_mass_in_electron_masses": {"300 K": [0.3, 0.3, 0.31, null], "600 K": [0.3, 0.3, 0.31, null], "900 K": [0.31, 0.31, 0.31, null]}, "highest_power_factor_over_relaxation_time_1e10_W_per_m_K2_s": {"300 K": 2.3, "600 K": 6.3, "900 K": 11}, "doping_at_that_power_factor_per_cm3": {"300 K": 1e+19, "600 K": 4e+19, "900 K": 8e+19}, "seebeck_coefficient_at_that_power_factor_microvolt_per_K": {"300 K": -130, "600 K": -132, "900 K": -133}, "gap_of_these_bands_eV": 1.54}, "structure": {"cell": {"a": 10.423}, "sites": [["Cs", "8c", 0.25, 0.25, 0.25], ["Ag", "4a", 0, 0, 0], ["In", "4b", 0.5, 0.5, 0.5], ["Cl", "24e", 0.2576, 0, 0]], "relaxed_in": "r²SCAN+rVV10", "starting_structure": "a measured one from the Crystallography Open Database"}, "ground_state": {"method": "r²SCAN+rVV10", "program": "dft", "energy_above_hull_meV_per_atom": 0, "magnetic_order": "none"}, "notes_on_the_results": {"notes": ["The bands have a gap of 1.54 eV, against a gap of 1.56 eV without spin–orbit coupling.", "Within 0.3 eV of their bottom, the conduction bands have minima at Γ (one valley).", "The undoped values hang on the gap, and the coefficient above all on the assumption that electrons and holes have the same relaxation time. At 900 K they hold only for a perfect crystal, since a real one's defects can outnumber so few carriers. At 900 K the coefficient can be tens of μV/K off, since the sums count no state over 18 kT from the Fermi level. At 300 and 600 K the gap is too wide for the sums to give them.", "A null Seebeck coefficient at one doping is where the Fermi level would lie over 0.5 eV beyond the gap, which wasn't calculated."]}, "run_times": {"this_property": ["r²SCAN single point, 2 runs (10 atoms): 6 s (3×3×3 k-mesh) and 8 s (5×5×5 k-mesh) on 4 vCPUs (Intel Xeon).", "r²SCAN single point with band energies, 2 runs (10 atoms, 3×3×3 k-mesh): 5 s (bands at 2 k-points) and 8 s (bands at 20 k-points) on 4 vCPUs.", "r²SCAN+SOC single point with band energies (10 atoms, 3×3×3 k-mesh, bands at 10 k-points): 17 s on 4 vCPUs (Intel Xeon).", "r²SCAN+SOC single point with band energies, 2 runs (10 atoms, 3×3×3 k-mesh): 11 s (bands at 58 k-points) and 17 s (bands at 64 k-points) on 16 vCPUs.", "BoltzTraP2, band interpolation and Boltzmann transport (10 atoms, 5 bands, 100 irreducible k-points): 4 s on 4 vCPUs (AMD EPYC).", "BoltzTraP2, band interpolation and search for valleys (10 atoms, 5 bands, 100 irreducible k-points): 3 s on 4 vCPUs (AMD EPYC).", "Together these used 11 vCPU-minutes."]}}